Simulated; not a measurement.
{"formula": "Nd3NiGa10", "space_group": "Pmmm", "property": "relaxed structure and formation energy", "method": {"name": "r²SCAN", "program": "our DFT code", "known_error": "On compounds of trivalent lanthanides with 4f in the core in our tests, it missed measured volumes by 1.5% and five formation enthalpies by 0.1 eV per atom on average. Its competing phases and elements may have used one too. Put on one zero, their energies agreed within 0.13 meV per atom in nine of ten, but about one magnetic run in fifty ended in another state."}, "notes": ["A learned potential took the relaxation's first steps, and DFT finished it. No distortion of lower symmetry was looked for, except any that an order of spins or orbitals brings, so the crystal may be unstable against one.", "The hull is built from a list of measured and predicted phases of these elements, in the same method. Most of those were relaxed by a learned potential and then loosely by DFT, which in a few left the potential's cell as it was.", "The states at the Fermi level are averaged over about 0.1 eV.", "A label such as Nd1 counts that element's sites, in the structure's order.", "The formation energy is relative to double hcp Nd, ferromagnetic fcc Ni and α-Ga.", "Our list of phases has no other structure of this formula, so none was compared.", "Nd is calculated as trivalent, with its 4f electrons held in the core, so their moment and levels are left out. Its PAW file is pslibrary's, regenerated with an added f projector that was set by agreement with VASP.", "Holding 4f in the core leaves false steps in formation energy from one lanthanide to the next. The energy above the hull mostly cancels these steps. A frozen 4f shell overstates the lanthanides' contraction. In our r²SCAN tests against measured cells, insulators' volumes were typically 2% too large with Pr or Nd and 1 to 2% too small with Dy to Tm, against 0.5% too large with Y, La or Lu."], "values": {"formation_energy_eV_per_atom": -0.644, "energy_above_hull_meV_per_atom": 0, "band_gap_eV": 0.0, "states_at_fermi_level_per_eV_per_atom": 0.24, "unenhanced_sommerfeld_coefficient_mJ_per_K2_per_mol_of_atoms": 0.57, "density_g_per_cm3": 7.21, "volume_Å3_per_atom": 19.56, "magnetic_order_without_4f_moments": "none", "dimensions_of_bonding": 3, "is_polar": false, "nearest_neighbours_Å": {"Ga–Ga": 2.41, "Ni–Ga": 2.48, "Nd–Ga": 3.16}, "neighbours": {"Nd1": "12 Ga (4 at 3.20 and 8 at 3.24 Å)", "Nd2": "14 Ga at 3.16 to 3.35 Å", "Ni": "8 Ga at 2.48 Å [cube]", "Ga1 and Ga5": "2 Ni at 2.48 Å, 7 Ga (3 at 2.56 to 2.60 and 4 at 3.00 Å) and 2 Nd at 3.27 to 3.28 Å", "Ga2 and Ga4": "3 Ga at 2.41 to 2.45 Å and 6 Nd at 3.20 to 3.35 Å", "Ga3": "5 Ga (1 at 2.41 and 4 at 2.60 Å) and 4 Nd at 3.16 Å"}, "shortest_distances_of_other_pairs_Å": {"Nd–Ni": 3.77}, "lowest_mixture_of_other_formulas": [{"formula": "Nd3Ga8", "space_group": "Immm", "share_of_atoms": 0.714, "formation_energy_eV_per_atom": -0.694, "structure_is_from": "Alexandria"}, {"formula": "NdNiGa6", "space_group": "P4/mmm", "share_of_atoms": 0.156, "formation_energy_eV_per_atom": -0.478, "structure_is_by_analogy": true}, {"formula": "Ni2Ga3", "space_group": "P-3m1", "share_of_atoms": 0.13, "formation_energy_eV_per_atom": -0.426, "structure_is_from": "the Materials Project"}], "energy_above_that_mixture_meV_per_atom": -19}, "structure": {"cell": {"a": 4.246, "b": 4.251, "c": 15.168}, "sites": [["Nd", "1a", 0, 0, 0], ["Nd", "2s", 0.5, 0, 0.2513], ["Ni", "1d", 0.5, 0, 0.5], ["Ga", "2q", 0, 0, 0.4158], ["Ga", "2r", 0, 0.5, 0.1578], ["Ga", "2r", 0, 0.5, 0.3168], ["Ga", "2t", 0.5, 0.5, 0.0806], ["Ga", "2t", 0.5, 0.5, 0.4154]], "relaxed_in": "r²SCAN", "before_relaxation": {"source": "a calculated one from the Materials Project", "space_group": "Pmmm", "cell": {"a": 4.24, "b": 4.248, "c": 15.179}, "sites": [["Nd", "1a", 0, 0, 0], ["Nd", "2s", 0.5, 0, 0.251], ["Ni", "1d", 0.5, 0, 0.5], ["Ga", "2q", 0, 0, 0.4158], ["Ga", "2r", 0, 0.5, 0.1578], ["Ga", "2r", 0, 0.5, 0.3165], ["Ga", "2t", 0.5, 0.5, 0.0804], ["Ga", "2t", 0.5, 0.5, 0.4155]]}}, "notes_on_the_results": {"notes": ["The relaxed crystal is itself among the listed phases, one from the Materials Project, and the Materials Project or the COD lists a sample in its space group.", "No moments survive from a start with parallel spins."]}, "run_times": {"relaxation_and_ground_state": ["The learned potential PET-OMat, first guess at the structure, which DFT may not use (14 atoms): 10 s on 4 vCPUs (AMD EPYC).", "Our DFT code, r²SCAN single point, 2 runs (14 atoms): 17 s (140 k-points, light settings) and 26 s (32 k-points, spin-polarised) on 4 vCPUs (AMD EPYC).", "Our DFT code, r²SCAN single point, 2 runs (14 atoms): 10 s (324 k-points) and 14 s (140 k-points, spin-polarised, light settings) on 16 vCPUs (AMD EPYC).", "Our DFT code, r²SCAN relaxation, 2 runs (14 atoms): 9 s (140 k-points, 5 steps) and 25 s (324 k-points, 4 steps) on 16 vCPUs (AMD EPYC).", "Our DFT code, r²SCAN single point with band energies (14 atoms, 168 k-points, bands at 174 k-points): 18 s on 16 vCPUs (AMD EPYC).", "Together these used 24 vCPU-minutes."]}}